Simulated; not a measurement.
{"formula": "Ca3Fe2Si3O12", "space_group": "Ia-3d", "property": "relaxed structure and ground state", "method": {"name": "BEEF-vdW", "program": "VASP 6.6.1", "in_general": "The crystal is relaxed with density functional theory in VASP, a plane-wave PAW code, using BEEF-vdW, a nonlocal van der Waals functional that was trained on molecules, solids and surfaces, with spin. DFT starts from a learned potential's guess (PET-MAD or PET-OMat) where that lies near the starting structure, and from the starting structure too where the guess goes far. A few collinear magnetic orders are tried wherever a moment survives, and the relaxation keeps the starting symmetry unless such an order lowers it. All this is at 0 K, for perfectly ordered crystals, without zero-point energy, spin–orbit coupling or a Hubbard U. VASP gives the energies, forces and stresses, and our own optimiser moves the atoms and the cell, with the stress corrected for the finite cutoff."}, "structure": {"cell": {"a": 12.222}, "sites": [["Ca", "24c", 0.125, 0, 0.25], ["Fe", "16a", 0, 0, 0], ["Si", "24d", 0.375, 0, 0.25], ["O", "96h", 0.0396, 0.0487, 0.6564]], "relaxed_in": "BEEF-vdW", "starting_structure": "a measured one from the Crystallography Open Database", "before_relaxation": {"space_group": "Ia-3d", "cell": {"a": 12.064}, "sites": [["Ca", "24c", 0.125, 0, 0.25], ["Fe", "16a", 0, 0, 0], ["Si", "24d", 0.375, 0, 0.25], ["O", "96h", 0.0393, 0.0486, 0.6554]]}}, "values": {"volume_Å3_per_atom": 11.41, "density_g_per_cm3": 3.7, "formation_energy_eV_per_atom": -2.603, "band_gap_eV": 1.07, "least_direct_gap_eV": 1.07, "magnetic_order": "antiferromagnetic", "net_spin_moment_μB_per_formula_unit": 0.0, "largest_atomic_spin_moment_μB": 3.89}, "measured": ["Measured at an unlisted temperature: a = 12.064 Å (Pilati et al., Acta Crystallographica B, 1996; COD 2101484). The relaxed volume is 4.0% larger. In the measured cell, the relaxed fractional coordinates put every atom within 0.02 Å of its measured place."], "notes_on_the_results": {"notes": ["Relaxed Ca₃Fe₂Si₃O₁₂: space group Ia-3d, 80 atoms in the primitive cell, 11.41 Å³ per atom, 3.70 g/cm³", "Neighbours: Ca has 8 O (4 at 2.39 and 4 at 2.54 Å). Fe has 6 O at 2.06 Å [FeO₆ octahedron]. Si has 4 O at 1.66 Å [SiO₄ tetrahedron, angles 102 to 113°]. O has 1 Si at 1.66 Å, 1 Fe at 2.06 Å (Si–O–Fe 133°) and 2 Ca at 2.39 and 2.54 Å. The shortest Ca–Si distance is 3.06 Å, Ca–Fe 3.42 Å, Fe–Si 3.42 Å, Ca–Ca 3.74 Å and Si–Si 3.74 Å.", "Formation energy: −2.603 eV per atom, from fcc Ca (space group Fm-3m), ferromagnetic bcc Fe (space group Im-3m), Si (space group Fd-3m) and O₂ molecules.", "Magnetism: antiferromagnetic, with no net moment. Spins are opposed in half of the Fe–Fe pairs at 5.29 Å and in 2/3 at 6.11 Å. The moments within atomic spheres, whose radii are about 0.4 of each atom's shortest bond and so grow with it, are Fe ±3.89, O ±0.09 μB. A doubled cell would be over our limit of 80 atoms, so spins that are one cell apart were parallel in every start.", "This is the lowest state found from five collinear starts. On the structure relaxed from parallel spins, rougher runs with fewer k-points give the states these energies in meV per Fe, by the share of Fe–Fe pairs that are opposed: this order (half at 5.29 Å), −16.2; all at 5.29 Å, −15.1; parallel, 0; no moments, +1386. With the full k-points, and relaxed only where that promised a gain, this state lies 16.0 meV per Fe below parallel spins. This order promised next to none, so its structure is the one to which the parallel start relaxed. In the list, the state at +1386 is a metal.", "Band gap (BEEF-vdW): 1.07 eV, direct, at Γ."]}, "run_times": {"this_calculation": ["The learned potential PET-OMat, first guess at the structure, which DFT may not use (80 atoms): 8 s on 4 vCPUs (Intel Xeon).", "VASP, BEEF-vdW single point, 11 runs (80 atoms): from 6.8 min (3×3×3 k-mesh, light settings) to 40 min (32 k-points, spin-polarised) on 32 vCPUs, summing to 3.1 h.", "The learned potential PET-OMat, finite-difference Hessian to precondition DFT's relaxation (80 atoms): 11 s on 4 vCPUs (AMD EPYC).", "VASP, BEEF-vdW relaxation (80 atoms, 3×3×3 k-mesh, spin-polarised, 3 steps): 33 min on 32 vCPUs (Intel Xeon).", "VASP, BEEF-vdW single point with band energies (80 atoms, 3×3×3 k-mesh, bands at 23 k-points, spin-polarised): 2.3 h on 32 vCPUs (AMD EPYC).", "Together these used 192 vCPU-hours."]}}